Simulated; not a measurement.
{"series": "AlN with n Sr on cation sites and n Sn on cation sites, in a cell of 48 formula units, stress-free", "what_changes": "the number n", "about": "These values are gathered from the members' own records, and the series may have further members that aren't given here. A pair of members is compared in the methods that have both. The methods disagree on it if two put it in opposite orders, each by more than any stated margin, and it's otherwise too close to tell if one is within that margin. Signs are counted likewise. A percentage is null where the mean size is within the margin. Agreement between methods doesn't show that they're right.", "quantities": [{"quantity": "the rock salt phase's energy over the wurtzite phase's, in meV per formula unit", "methods_and_checks": ["DFT, from structures that the learned potential PET-MAD proposed. Each semilocal functional has its own relaxations, and any other method is a single point on those of r²SCAN+rVV10. Rock salt's cations are always quasi-random. The nearest checks against measurements follow, for r²SCAN+rVV10. The dopant's share past which rock salt is lower than wurtzite, against where it first appears in films: 33% off on 4 values (mark 25%). This missed our marks. It's 49% against 35 to 40% in AlScN, 37% against 58% in ZnMgO, and 19% against 30% in AlCrN."], "members": [{"member": "n = 0 (Al48N48)", "r²SCAN+rVV10": 300.9, "r²SCAN": 342.2, "PBEsol": 208.7, "LDA": 194.0, "HSE06": 290.4, "RPA@r²SCAN": 313.4}, {"member": "n = 2 (Al44Sr2Sn2N48)", "r²SCAN+rVV10": 404.2, "r²SCAN": 445.9, "PBEsol": 307.4, "LDA": 299.2, "HSE06": 399.6}, {"member": "n = 4 (Al40Sr4Sn4N48)", "r²SCAN+rVV10": 436.3, "r²SCAN": 476.0, "PBEsol": 341.9, "LDA": 337.2, "HSE06": 439.4}, {"member": "n = 6 (Al36Sr6Sn6N48)", "note": "No value, as the rock salt phase distorted past our own limit of 0.40 Å rms."}, {"member": "n = 8 (Al32Sr8Sn8N48)", "note": "No value, as the wurtzite phase had 1 of its 24 columns turn over."}, {"member": "n = 12 (Al24Sr12Sn12N48)", "note": "No value, as the rock salt phase distorted past our own limit of 0.40 Å rms."}], "agreement": {"margin": 2.0, "all methods": {"on_each_member's_sign": {"agree": 3, "disagree": 0}, "on_each_pair's_order": {"agree": 3, "disagree": 0}}, "r²SCAN against r²SCAN+rVV10": {"on_each_member's_sign": {"agree": 3, "disagree": 0}, "on_each_pair's_order": {"agree": 3, "disagree": 0}, "mean_difference": 40.9, "mean_absolute_difference_as_percent_of_the_mean_size": 10.7, "mean_absolute_difference_in_changes_between_members_as_percent_of_their_mean_size": 1.5}, "PBEsol against r²SCAN+rVV10": {"on_each_member's_sign": {"agree": 3, "disagree": 0}, "on_each_pair's_order": {"agree": 3, "disagree": 0}, "mean_difference": -94.5, "mean_absolute_difference_as_percent_of_the_mean_size": 24.8, "mean_absolute_difference_in_changes_between_members_as_percent_of_their_mean_size": 3.4}, "LDA against r²SCAN+rVV10": {"on_each_member's_sign": {"agree": 3, "disagree": 0}, "on_each_pair's_order": {"agree": 3, "disagree": 0}, "mean_difference": -104.0, "mean_absolute_difference_as_percent_of_the_mean_size": 27.2, "mean_absolute_difference_in_changes_between_members_as_percent_of_their_mean_size": 5.8}, "HSE06 against r²SCAN+rVV10": {"on_each_member's_sign": {"agree": 3, "disagree": 0}, "on_each_pair's_order": {"agree": 3, "disagree": 0}, "mean_difference": -4.0, "mean_absolute_difference_as_percent_of_the_mean_size": 1.6, "mean_absolute_difference_in_changes_between_members_as_percent_of_their_mean_size": 10.0}}}, {"quantity": "the wurtzite phase's gap, in eV", "methods_and_checks": ["DFT, from structures that the learned potential PET-MAD proposed. Each semilocal functional has its own relaxations, and any other method is a single point on those of r²SCAN+rVV10. The gap counts a defect's level. The nearest checks against measurements follow. The HSE06 gap, against AlScN, AlBN, AlYN and ZnMgO films: 12% off on 13 values (mark 10%); the changes are 39% off; 7 of 8 go the right way. This missed our marks."], "members": [{"member": "n = 0 (Al48N48)", "r²SCAN+rVV10": 4.89, "r²SCAN": 4.9, "PBEsol": 4.11, "LDA": 4.42, "HSE06": 5.63, "G₀W₀@r²SCAN": 6.42}, {"member": "n = 2 (Al44Sr2Sn2N48)", "r²SCAN+rVV10": 3.28, "r²SCAN": 3.29, "PBEsol": 2.68, "LDA": 2.87, "HSE06": 4.13}, {"member": "n = 4 (Al40Sr4Sn4N48)", "r²SCAN+rVV10": 2.23, "r²SCAN": 2.23, "PBEsol": 1.73, "LDA": 1.87, "HSE06": 3.07}, {"member": "n = 6 (Al36Sr6Sn6N48)", "r²SCAN+rVV10": 1.12, "r²SCAN": 1.13, "PBEsol": 0.73, "LDA": 0.86, "HSE06": 1.91}, {"member": "n = 8 (Al32Sr8Sn8N48)", "note": "No value, as the wurtzite phase had 1 of its 24 columns turn over."}, {"member": "n = 12 (Al24Sr12Sn12N48)", "r²SCAN+rVV10": 0.31, "r²SCAN": 0.32, "PBEsol": 0.04, "LDA": 0.09, "HSE06": 1.02}], "agreement": {"margin": 0.03, "all methods": {"on_each_member's_sign": {"agree": 5, "disagree": 0}, "on_each_pair's_order": {"agree": 10, "disagree": 0}}, "r²SCAN against r²SCAN+rVV10": {"on_each_member's_sign": {"agree": 5, "disagree": 0}, "on_each_pair's_order": {"agree": 10, "disagree": 0}, "mean_difference": 0.008, "mean_absolute_difference_as_percent_of_the_mean_size": 0.3, "mean_absolute_difference_in_changes_between_members_as_percent_of_their_mean_size": 0.2}, "PBEsol against r²SCAN+rVV10": {"on_each_member's_sign": {"agree": 5, "disagree": 0}, "on_each_pair's_order": {"agree": 10, "disagree": 0}, "mean_difference": -0.508, "mean_absolute_difference_as_percent_of_the_mean_size": 21.5, "mean_absolute_difference_in_changes_between_members_as_percent_of_their_mean_size": 10.9}, "LDA against r²SCAN+rVV10": {"on_each_member's_sign": {"agree": 5, "disagree": 0}, "on_each_pair's_order": {"agree": 10, "disagree": 0}, "mean_difference": -0.344, "mean_absolute_difference_as_percent_of_the_mean_size": 14.5, "mean_absolute_difference_in_changes_between_members_as_percent_of_their_mean_size": 5.7}, "HSE06 against r²SCAN+rVV10": {"on_each_member's_sign": {"agree": 5, "disagree": 0}, "on_each_pair's_order": {"agree": 10, "disagree": 0}, "mean_difference": 0.786, "mean_absolute_difference_as_percent_of_the_mean_size": 33.2, "mean_absolute_difference_in_changes_between_members_as_percent_of_their_mean_size": 3.4}}}, {"quantity": "the barrier to uniform reversal by the layered hexagonal structure, in meV per formula unit", "methods_and_checks": ["DFT, from structures that the learned potential PET-MAD proposed. Each semilocal functional has its own relaxations, and any other method is a single point on those of r²SCAN+rVV10. A barrier is its top over the starting state, so it leaves out the larger climb from any lower structure on the way. Barriers have no measured values. The nearest checks against measurements follow, for r²SCAN+rVV10. The steepest slope of a uniform reversal's energy against its polarisation, in stress-free cells, against alloy films' coercive fields: 4.0 times as large on 9 values (mark 50%). This missed our marks. In clamped AlScN it's 6 times. Films switch by nuclei and moving walls. That slope's relative changes, against those of coercive fields: the changes are 39% off; 12 of 14 go the right way. This met our marks."], "members": [{"member": "n = 0 (Al48N48)", "r²SCAN+rVV10": 226.2, "r²SCAN": 234.8, "PBEsol": 194.5, "LDA": 194.1, "HSE06": 223.6, "RPA@r²SCAN": 243.0}, {"member": "n = 2 (Al44Sr2Sn2N48)", "r²SCAN+rVV10": 270.1, "r²SCAN": 279.2, "PBEsol": 231.2, "LDA": 232.0, "HSE06": 267.2}, {"member": "n = 4 (Al40Sr4Sn4N48)", "r²SCAN+rVV10": 308.6, "r²SCAN": 317.3, "PBEsol": 263.4, "LDA": 265.7, "HSE06": 304.9}, {"member": "n = 6 (Al36Sr6Sn6N48)", "r²SCAN+rVV10": 278.4, "r²SCAN": 286.9, "PBEsol": 236.5, "LDA": 238.0, "HSE06": 275.6}, {"member": "n = 8 (Al32Sr8Sn8N48)", "note": "No value, as the wurtzite phase had 1 of its 24 columns turn over."}, {"member": "n = 12 (Al24Sr12Sn12N48)", "note": "Its own record lists a doubt. In r²SCAN, the reversed state of the route by the layered hexagonal structure had 1 of its 24 columns turn back.", "r²SCAN+rVV10": 278.0, "PBEsol": 240.0, "LDA": 239.2, "HSE06": 284.4}], "agreement": {"margin": 2.0, "all methods": {"on_each_member's_sign": {"agree": 5, "disagree": 0}, "on_each_pair's_order": {"agree": 9, "disagree": 0, "too_close_to_tell": 1}}, "PBEsol against r²SCAN+rVV10": {"on_each_member's_sign": {"agree": 5, "disagree": 0}, "on_each_pair's_order": {"agree": 9, "disagree": 0, "too_close_to_tell": 1}, "mean_difference": -39.1, "mean_absolute_difference_as_percent_of_the_mean_size": 14.4, "mean_absolute_difference_in_changes_between_members_as_percent_of_their_mean_size": 17.9}, "LDA against r²SCAN+rVV10": {"on_each_member's_sign": {"agree": 5, "disagree": 0}, "on_each_pair's_order": {"agree": 9, "disagree": 0, "too_close_to_tell": 1}, "mean_difference": -38.5, "mean_absolute_difference_as_percent_of_the_mean_size": 14.1, "mean_absolute_difference_in_changes_between_members_as_percent_of_their_mean_size": 13.8}, "HSE06 against r²SCAN+rVV10": {"on_each_member's_sign": {"agree": 5, "disagree": 0}, "on_each_pair's_order": {"agree": 9, "disagree": 0, "too_close_to_tell": 1}, "mean_difference": -1.12, "mean_absolute_difference_as_percent_of_the_mean_size": 1.4, "mean_absolute_difference_in_changes_between_members_as_percent_of_their_mean_size": 11.8}, "r²SCAN against r²SCAN+rVV10": {"on_each_member's_sign": {"agree": 4, "disagree": 0}, "on_each_pair's_order": {"agree": 6, "disagree": 0}, "mean_difference": 8.72, "mean_absolute_difference_as_percent_of_the_mean_size": 3.2, "mean_absolute_difference_in_changes_between_members_as_percent_of_their_mean_size": 0.7}}}, {"quantity": "the barrier on the lowest free path found, in meV per formula unit", "methods_and_checks": ["DFT, from structures that the learned potential PET-MAD proposed. Each semilocal functional has its own relaxations, and any other method is a single point on those of r²SCAN+rVV10. A barrier is its top over the starting state, so it leaves out the larger climb from any lower structure on the way. On a free path the rows of atoms needn't reverse in step, so its barrier depends on the cell's size. The main method is r²SCAN+rVV10. The other methods have only the saddle that is highest in the main one. Barriers have no measured values. The nearest checks against measurements follow, for r²SCAN+rVV10. The steepest slope of a uniform reversal's energy against its polarisation, in stress-free cells, against alloy films' coercive fields: 4.0 times as large on 9 values (mark 50%). This missed our marks. In clamped AlScN it's 6 times. Films switch by nuclei and moving walls. That slope's relative changes, against those of coercive fields: the changes are 39% off; 12 of 14 go the right way. This met our marks."], "members": [{"member": "n = 0 (Al48N48)", "r²SCAN+rVV10": 95.0, "r²SCAN": 91.4, "PBEsol": 92.5, "LDA": 96.0, "HSE06": 92.0}, {"member": "n = 2 (Al44Sr2Sn2N48)", "r²SCAN+rVV10": 83.9, "r²SCAN": 80.5, "PBEsol": 81.5, "LDA": 85.0, "HSE06": 80.7}, {"member": "n = 4 (Al40Sr4Sn4N48)", "r²SCAN+rVV10": 70.2, "r²SCAN": 66.5, "PBEsol": 70.5, "LDA": 73.5, "HSE06": 68.1}, {"member": "n = 6 (Al36Sr6Sn6N48)", "r²SCAN+rVV10": 68.5, "r²SCAN": 64.2, "PBEsol": 68.3, "LDA": 71.4, "HSE06": 65.0}, {"member": "n = 8 (Al32Sr8Sn8N48)", "note": "No value, as the wurtzite phase had 1 of its 24 columns turn over."}, {"member": "n = 12 (Al24Sr12Sn12N48)", "r²SCAN+rVV10": 40.7, "r²SCAN": 39.2, "PBEsol": 42.5, "LDA": 43.1, "HSE06": 38.7}], "agreement": {"margin": 2.0, "all methods": {"on_each_member's_sign": {"agree": 5, "disagree": 0}, "on_each_pair's_order": {"agree": 9, "disagree": 0, "too_close_to_tell": 1}}, "r²SCAN against r²SCAN+rVV10": {"on_each_member's_sign": {"agree": 5, "disagree": 0}, "on_each_pair's_order": {"agree": 9, "disagree": 0, "too_close_to_tell": 1}, "mean_difference": -3.3, "mean_absolute_difference_as_percent_of_the_mean_size": 4.6, "mean_absolute_difference_in_changes_between_members_as_percent_of_their_mean_size": 4.8}, "PBEsol against r²SCAN+rVV10": {"on_each_member's_sign": {"agree": 5, "disagree": 0}, "on_each_pair's_order": {"agree": 9, "disagree": 0, "too_close_to_tell": 1}, "mean_difference": -0.6, "mean_absolute_difference_as_percent_of_the_mean_size": 2.0, "mean_absolute_difference_in_changes_between_members_as_percent_of_their_mean_size": 9.1}, "LDA against r²SCAN+rVV10": {"on_each_member's_sign": {"agree": 5, "disagree": 0}, "on_each_pair's_order": {"agree": 9, "disagree": 0, "too_close_to_tell": 1}, "mean_difference": 2.14, "mean_absolute_difference_as_percent_of_the_mean_size": 3.0, "mean_absolute_difference_in_changes_between_members_as_percent_of_their_mean_size": 5.2}, "HSE06 against r²SCAN+rVV10": {"on_each_member's_sign": {"agree": 5, "disagree": 0}, "on_each_pair's_order": {"agree": 9, "disagree": 0, "too_close_to_tell": 1}, "mean_difference": -2.76, "mean_absolute_difference_as_percent_of_the_mean_size": 3.9, "mean_absolute_difference_in_changes_between_members_as_percent_of_their_mean_size": 3.3}}}, {"quantity": "the polarisation that reverses by the layered hexagonal structure, in μC/cm²", "methods_and_checks": ["DFT, from structures that the learned potential PET-MAD proposed. Each semilocal functional has its own relaxations, and any other method is a single point on those of r²SCAN+rVV10. The nearest checks against measurements follow, for r²SCAN+rVV10. The polarisation, against the remanent one of AlScN, AlBN, AlYN, AlGdN, GaScN and ZnMgO films: 7% off on 15 values (mark 10%); the changes are 37% off; 6 of 6 go the right way. This met our marks."], "members": [{"member": "n = 0 (Al48N48)", "r²SCAN+rVV10": 135.0, "r²SCAN": 134.7, "PBEsol": 133.8, "LDA": 136.0}, {"member": "n = 2 (Al44Sr2Sn2N48)", "r²SCAN+rVV10": 130.3, "r²SCAN": 130.0, "PBEsol": 129.3, "LDA": 131.4}, {"member": "n = 4 (Al40Sr4Sn4N48)", "r²SCAN+rVV10": 126.6, "r²SCAN": 126.3, "PBEsol": 125.9, "LDA": 127.9}, {"member": "n = 6 (Al36Sr6Sn6N48)", "r²SCAN+rVV10": 122.2, "r²SCAN": 121.8, "PBEsol": 121.5, "LDA": 123.5}, {"member": "n = 8 (Al32Sr8Sn8N48)", "note": "No value, as the wurtzite phase had 1 of its 24 columns turn over."}, {"member": "n = 12 (Al24Sr12Sn12N48)", "note": "Its own record lists a doubt. In r²SCAN, the reversed state of the route by the layered hexagonal structure had 1 of its 24 columns turn back.", "r²SCAN+rVV10": 105.9}], "agreement": {"margin": 0.3, "all methods": {"on_each_member's_sign": {"agree": 4, "disagree": 0}, "on_each_pair's_order": {"agree": 6, "disagree": 0}}, "r²SCAN against r²SCAN+rVV10": {"on_each_member's_sign": {"agree": 4, "disagree": 0}, "on_each_pair's_order": {"agree": 6, "disagree": 0}, "mean_difference": -0.325, "mean_absolute_difference_as_percent_of_the_mean_size": 0.3, "mean_absolute_difference_in_changes_between_members_as_percent_of_their_mean_size": 0.7}, "PBEsol against r²SCAN+rVV10": {"on_each_member's_sign": {"agree": 4, "disagree": 0}, "on_each_pair's_order": {"agree": 6, "disagree": 0}, "mean_difference": -0.9, "mean_absolute_difference_as_percent_of_the_mean_size": 0.7, "mean_absolute_difference_in_changes_between_members_as_percent_of_their_mean_size": 4.3}, "LDA against r²SCAN+rVV10": {"on_each_member's_sign": {"agree": 4, "disagree": 0}, "on_each_pair's_order": {"agree": 6, "disagree": 0}, "mean_difference": 1.18, "mean_absolute_difference_as_percent_of_the_mean_size": 0.9, "mean_absolute_difference_in_changes_between_members_as_percent_of_their_mean_size": 2.6}}}]}